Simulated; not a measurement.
{"formula": "SmZrF7", "space_group": "P2_1", "property": "phonon spectrum", "method": {"name": "harmonic phonons by finite displacements in r²SCAN", "program": "Our DFT code for the forces and phonopy 4.13 for the interpolation, with our own scripts for the force constants and sums", "known_error": "In our tests of r²SCAN on insulators without moments, the highest optical frequency at Γ, without any longitudinal shift, was typically 1.3% from the measured one (91 crystals) and the entropy at 298 K 1.2% (62), with nine in ten within about 6 and 4%, but one soft polar mode was 30% too low."}, "notes": ["The force constants are from frozen waves at 8 distinct wavevectors, on a superlattice that is at least 11 Å across.", "The LO–TO splitting is from Born charges and ε∞ found by perturbation theory in our DFT code with r²SCAN.", "The optical frequencies at Γ are without the shift of the longitudinal modes.", "The sums over the modes are given whether or not the crystal survives to each temperature, and leave out anharmonicity and thermal expansion.", "The sums also lack the part of the 4f electrons that are held in the core.", "An instability between the calculated wavevectors could be missed, as could a weak one to a uniform strain.", "The Debye temperature is that of a Debye spectrum with the same mean frequency, and can lie far from the usual one, which rests on the sound waves.", "The dispersion's lines are in the reciprocal axes of the conventional cell, and run from Γ up to the wave that doubles the primitive cell. A point with * is interpolated, which is least sure for the lowest branches, and can make a real mode imaginary. At ζ = 0 the longitudinal modes have their shift for that direction.", "Wavevectors q are in the reciprocal axes of the conventional cell.", "Our tests of these vibrations against measurement had no crystal with a partly filled 4f shell in the core.", "The remaining notes are on the crystal's structure and ground state.", "Sm is calculated as trivalent, with its 4f electrons held in the core, so their moment and levels are left out. Its PAW file is pslibrary's, regenerated with an added f projector that was set by agreement with VASP.", "Sm's empty 4f level may really lie below the conduction band, and narrow the gap.", "The gap in r²SCAN is usually too narrow, unless a real 4f level lies inside it."], "caution": "The crystal's structure or ground state is in some doubt; see the notes after the results.", "values": {"has_imaginary_modes": false, "highest_frequency_cm-1": 636, "optical_frequencies_at_gamma_cm-1": [33, 36, 58, 68, 72, 80, 108, 111, 127, 131, 134, 139, 146, 151, 155, 156, 163, 163, 168, 172, 173, 180, 188, 192, 204, 220, 227, 237, 242, 246, 254, 256, 268, 271, 276, 290, 296, 413, 440, 464, 470, 471, 476, 480, 484, 490, 493, 506, 580, 616, 633], "highest_longitudinal_frequency_at_gamma_cm-1": 635, "frequencies_at_zone_boundary_cm-1": {"q = (0, 0, 1/2)": [30, 34, 35, 38, 60, 67, 71, 85, 102, 104, 109, 120, 123, 127, 134, 142, 146, 150, 152, 157, 158, 174, 179, 190, 193, 195, 199, 206, 227, 240, 242, 243, 246, 252, 258, 264, 275, 275, 282, 299, 414, 442, 467, 470, 473, 476, 480, 486, 489, 494, 600, 609, 626, 631], "q = (1/2, 0, 0)": [38, 45, 58, 71, 82, 82, 92, 92, 101, 111, 113, 117, 123, 132, 133, 137, 140, 150, 161, 166, 166, 172, 180, 185, 191, 195, 204, 209, 216, 222, 229, 236, 238, 260, 264, 267, 273, 278, 289, 294, 413, 435, 464, 468, 472, 474, 482, 486, 489, 500, 606, 616, 626, 626], "q = (1/2, 1/2, 0)": [39, 39, 60, 60, 67, 67, 89, 89, 109, 109, 123, 123, 133, 133, 143, 143, 149, 149, 155, 155, 164, 164, 172, 172, 189, 189, 199, 199, 202, 202, 242, 242, 258, 258, 269, 269, 283, 283, 296, 296, 427, 427, 466, 466, 476, 476, 490, 490, 503, 503, 576, 576, 617, 617], "q = (1/2, 0, 1/2)": [43, 53, 73, 77, 84, 87, 88, 95, 104, 107, 117, 117, 123, 129, 129, 143, 143, 150, 157, 167, 171, 174, 179, 191, 192, 195, 205, 208, 217, 218, 228, 231, 249, 255, 256, 258, 275, 278, 287, 302, 413, 436, 464, 467, 470, 474, 477, 478, 489, 489, 615, 621, 627, 635], "q = (1/2, 1/2, 1/2)": [60, 60, 65, 65, 86, 86, 94, 94, 109, 109, 120, 120, 127, 127, 135, 135, 140, 140, 156, 156, 168, 168, 179, 179, 191, 191, 200, 200, 216, 216, 229, 229, 252, 252, 272, 272, 280, 280, 296, 296, 427, 427, 466, 466, 476, 476, 483, 483, 501, 501, 592, 592, 617, 617], "q = (0, 1/2, 0)": [64, 64, 82, 82, 90, 90, 96, 96, 111, 111, 115, 115, 127, 127, 142, 142, 147, 147, 157, 157, 169, 169, 173, 173, 191, 191, 200, 200, 223, 223, 234, 234, 246, 246, 263, 263, 279, 279, 291, 291, 426, 426, 464, 464, 478, 478, 485, 485, 495, 495, 609, 609, 622, 622], "q = (0, 1/2, 1/2)": [71, 71, 87, 87, 93, 93, 100, 100, 104, 104, 114, 114, 128, 128, 140, 140, 153, 153, 160, 160, 164, 164, 180, 180, 190, 190, 209, 209, 223, 223, 236, 236, 238, 238, 256, 256, 278, 278, 294, 294, 427, 427, 464, 464, 474, 474, 481, 481, 489, 489, 613, 613, 630, 630]}, "dispersion_cm-1": {"(ζ, 0, 0)": {"ζ = 0": [0, 0, 0, 33, 37, 58, 68, 72, 80, 108, 111, 127, 131, 135, 139, 147, 151, 156, 157, 163, 167, 168, 172, 180, 181, 188, 203, 219, 220, 237, 237, 245, 252, 254, 258, 268, 272, 276, 290, 296, 413, 441, 464, 470, 473, 479, 479, 489, 490, 507, 579, 613, 628, 633], "ζ = 1/4*": [29, 37, 45, 54, 61, 78, 81, 83, 85, 97, 111, 120, 126, 132, 142, 144, 146, 155, 158, 164, 166, 173, 176, 178, 187, 194, 206, 212, 219, 227, 233, 240, 245, 259, 262, 266, 272, 279, 289, 295, 413, 438, 463, 469, 472, 476, 481, 487, 490, 504, 594, 613, 625, 633], "ζ = 1/2": [38, 45, 58, 71, 82, 82, 92, 92, 101, 111, 113, 117, 123, 132, 133, 137, 140, 150, 161, 166, 166, 172, 180, 185, 191, 195, 204, 209, 216, 222, 229, 236, 238, 260, 264, 267, 273, 278, 289, 294, 413, 435, 464, 468, 472, 474, 482, 486, 489, 500, 606, 616, 626, 626]}, "(0, ζ, 0)": {"ζ = 0": [0, 0, 0, 34, 36, 58, 68, 71, 80, 108, 111, 127, 134, 134, 140, 146, 151, 155, 161, 163, 167, 168, 173, 180, 184, 192, 203, 213, 220, 227, 242, 243, 246, 254, 256, 269, 271, 276, 291, 296, 420, 440, 465, 471, 476, 479, 484, 486, 493, 506, 580, 616, 616, 635], "ζ = 1/4*": [36, 49, 54, 62, 64, 76, 87, 87, 93, 107, 116, 120, 130, 135, 143, 143, 145, 152, 158, 160, 165, 168, 173, 175, 190, 200, 203, 206, 223, 225, 232, 239, 243, 254, 260, 263, 276, 279, 290, 294, 420, 436, 465, 466, 477, 480, 484, 485, 493, 502, 594, 614, 615, 633], "ζ = 1/2": [64, 64, 82, 82, 90, 90, 96, 96, 111, 111, 115, 115, 127, 127, 142, 142, 147, 147, 157, 157, 169, 169, 173, 173, 191, 191, 200, 200, 223, 223, 234, 234, 246, 246, 263, 263, 279, 279, 291, 291, 426, 426, 464, 464, 478, 478, 485, 485, 495, 495, 609, 609, 622, 622]}, "(0, 0, ζ)": {"ζ = 0": [0, 0, 0, 33, 36, 58, 68, 72, 80, 108, 111, 128, 131, 134, 139, 146, 151, 155, 156, 163, 163, 171, 172, 180, 188, 190, 200, 211, 220, 237, 241, 245, 247, 254, 261, 268, 273, 276, 290, 297, 413, 443, 464, 470, 472, 478, 479, 489, 490, 507, 580, 615, 626, 633], "ζ = 1/4*": [21, 23, 35, 36, 51, 63, 68, 74, 87, 105, 112, 125, 128, 133, 135, 142, 148, 152, 156, 159, 161, 172, 181, 181, 189, 192, 203, 207, 224, 237, 240, 245, 247, 255, 260, 266, 269, 279, 285, 298, 414, 443, 465, 470, 472, 477, 480, 489, 490, 499, 589, 615, 624, 633], "ζ = 1/2": [30, 34, 35, 38, 60, 67, 71, 85, 102, 104, 109, 120, 123, 127, 134, 142, 146, 150, 152, 157, 158, 174, 179, 190, 193, 195, 199, 206, 227, 240, 242, 243, 246, 252, 258, 264, 275, 275, 282, 299, 414, 442, 467, 470, 473, 476, 480, 486, 489, 494, 600, 609, 626, 631]}}, "density_of_states": {"bin_width_cm-1": 40, "percent_of_modes": [1, 8, 12, 14, 13, 10, 10, 5, 0, 0, 4, 8, 7, 0, 1, 6]}, "mean_frequency_cm-1": 257, "mean_frequency_by_element_cm-1": {"Sm": 153, "Zr": 249, "F": 273}, "debye_temperature_of_the_mean_frequency_K": 492, "widest_gap_cm-1": 111, "branch_groups": [{"branches": 40, "range_cm-1": [0, 302], "kinetic_energy_percent": {"F": 74, "Sm": 15, "Zr": 11}}, {"branches": 2, "range_cm-1": [413, 443], "kinetic_energy_percent": {"F": 94}}, {"branches": 8, "range_cm-1": [462, 507], "kinetic_energy_percent": {"F": 86, "Zr": 14}}, {"branches": 4, "range_cm-1": [576, 636], "kinetic_energy_percent": {"F": 92}}], "zero_point_energy_meV_per_atom": 47.7, "vibrational_free_energy_meV_per_atom": {"50 K": 47, "100 K": 44, "200 K": 30, "298 K": 6, "600 K": -106, "1000 K": -312}, "vibrational_entropy_J_per_K_mol_atoms": {"50 K": 2.6, "100 K": 8.5, "200 K": 19.1, "298 K": 27.1, "600 K": 43.1, "1000 K": 55.5}, "isochoric_heat_capacity_J_per_K_mol_atoms": {"50 K": 5.3, "100 K": 11.9, "200 K": 18.5, "298 K": 21.3, "600 K": 23.9, "1000 K": 24.6}, "isochoric_specific_heat_at_298_K_J_per_g_K": 0.513, "mean_on_site_force_constant_N_per_m": {"Sm": 268, "Zr": 474, "F": 116}, "rms_displacement_along_one_axis_at_298_K_Å": {"Sm": 0.077, "Zr": 0.077, "F": 0.144}, "rms_displacement_along_one_axis_at_0_K_Å": {"Sm": 0.032, "Zr": 0.035, "F": 0.072}, "rms_displacement_by_axis_at_298_K_Å": {"Sm": {"a": 0.078, "b": 0.078, "c": 0.075}, "Zr": {"a": 0.077, "b": 0.079, "c": 0.074}, "F": {"a": 0.15, "b": 0.155, "c": 0.123}}}, "structure": {"cell": {"a": 6.164, "b": 5.81, "c": 8.331, "beta": 102.7}, "sites": [["Sm", "2a", 0.155, 0, 0.1873], ["Zr", "2a", 0.3128, 0.9908, 0.7249], ["F", "2a", 0.0666, 0.2231, 0.711], ["F", "2a", 0.0526, 0.3098, 0.0247], ["F", "2a", 0.1014, 0.7215, 0.7088], ["F", "2a", 0.2637, -0.0015, 0.4786], ["F", "2a", 0.3579, 0.9856, 0.9715], ["F", "2a", 0.4484, 0.2519, 0.2676], ["F", "2a", 0.4418, 0.728, 0.2551]], "relaxed_in": "r²SCAN", "starting_structure": "a measured one from the Crystallography Open Database"}, "ground_state": {"method": "r²SCAN", "program": "our DFT code", "energy_above_hull_meV_per_atom": 27, "magnetic_order_without_4f_moments": "none"}, "notes_on_the_results": {"notes": ["The zone's boundary is listed only where a wave doubles the cell. The softest mode there has 73% of its kinetic energy on F, 17% on Sm and 11% on Zr. F moves furthest.", "The remaining notes are on the crystal's structure and ground state.", "Another structure of this formula, one from the Materials Project in space group P2_1/c, lies 5 meV per atom below the crystal."]}, "run_times": {"this_property": ["Our DFT code, r²SCAN single point, 55 runs (18 atoms, 48 k-points): 30 to 47 s each on 4 vCPUs (AMD EPYC), summing to 35 min.", "Our DFT code, r²SCAN single point, 189 runs (36 atoms, 24 k-points): 16 to 31 s each on 16 vCPUs (AMD EPYC), summing to 66 min.", "Our DFT code, r²SCAN DFPT permittivity and Born charges with their ground state (18 atoms, 36 k-points): 92 s on 16 vCPUs (AMD EPYC).", "phonopy, phonon spectrum and thermal properties from given force constants (18 atoms): 6 s on 4 vCPUs (AMD EPYC).", "phonopy, phonon density of states from given force constants (18 atoms): 3 s on 4 vCPUs (AMD EPYC).", "phonopy, phonon dispersion from given force constants (18 atoms): 2 s on 4 vCPUs (AMD EPYC).", "Together these used 20 vCPU-hours."]}}